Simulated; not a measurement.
{"formula": "Y5Tl4In", "space_group": "P4/mmm", "property": "plasma frequency and Fermi velocity", "method": {"name": "r²SCAN", "program": "The DFT code and BoltzTraP2 26.3.1", "known_error": "In our tests on 28 metals, its plasma frequencies missed the measured ones by 13% in the median and were mostly too high, most of all in the magnets Fe and FeSn, at 1.7 and 2.6 times the measured."}, "notes": ["BoltzTraP2 interpolated the bands from 507 irreducible k-points. The sums over the Fermi surface are at 300 K, without spin–orbit coupling. The plasma frequency is Drude's, unscreened. All electrons are taken to have one mean free path λ, which isn't calculated. Correlations that make electrons heavier are left out.", "These are the figures of the magnetic order that is given, and can change much with that order."], "caution": "The crystal's structure or ground state is in some doubt; see the notes after the results.", "structure": {"cell": {"a": 3.778, "c": 18.88}, "sites": [["Y", "1a", 0, 0, 0], ["Y", "2g", 0, 0, 0.2008], ["Y", "2g", 0, 0, 0.401], ["Tl", "2h", 0.5, 0.5, 0.1004], ["Tl", "2h", 0.5, 0.5, 0.3009], ["In", "1d", 0.5, 0.5, 0.5]], "relaxed_in": "r²SCAN", "starting_structure": "a calculated one from the Alexandria database"}, "values": {"plasma_frequency_eV": 3.79, "rms_fermi_velocity_1e5_m_per_s": 4.87, "resistivity_times_mean_free_path_1e-16_ohm_m2": 21.4, "lowest_plasma_frequency_eV": 3.07, "highest_plasma_frequency_eV": 4.1, "resistivity_times_mean_free_path_along_best_axis_1e-16_ohm_m2": 18.5, "resistivity_times_mean_free_path_along_worst_axis_1e-16_ohm_m2": 31.2, "spin_polarisation_of_current_percent": 0}, "ground_state": {"method": "r²SCAN", "program": "dft", "energy_above_hull_meV_per_atom": 30, "magnetic_order": "ferrimagnetic", "kind_of_order_is_decided_in_this_method": false}, "notes_on_the_results": {"notes": ["The plasma frequency is 4.10 eV in the ab plane and 3.07 along c, with a root mean square of 3.79.", "The resistivity times λ is 18.5 × 10⁻¹⁶ Ω m² in the ab plane and 31.2 along c, with a harmonic mean of 21.4.", "The mean plasma frequency is 2.67 eV for the majority spin and 2.68 eV for the minority spin, which add in squares. In these sums the two spins have 0.30 and 0.32 states per eV and atom, with root-mean-square velocities of 4.94 and 4.79 × 10⁵ m/s. With one relaxation time, the current's spin polarisation is 0%.", "The remaining notes are on the crystal's structure and ground state.", "Started from a learned potential's guess instead, DFT relaxes the crystal into another form, with space group P4/mmm and 26.81 Å³ per atom, which is 5 meV per atom lower, and which the energy above the hull doesn't count.", "The magnetic order is undecided, since the lowest states are too close to rank with confidence. DFT often gives a metal weak moments that the real one lacks, so this one's may not be real."]}, "run_times": {"this_property": ["r²SCAN single point with band energies, 7 runs (10 atoms, 507 k-points, spin-polarised): from 24 s (bands at 98 k-points) to 79 s (bands at 320 k-points) on 16 vCPUs (Intel Xeon), summing to 6.0 min.", "BoltzTraP2, band interpolation and Boltzmann transport, 4 runs (10 atoms, 24 bands): from 14 s (98 irreducible k-points) to 22 s (507 irreducible k-points) on 4 vCPUs (AMD EPYC), summing to 70 s.", "Together these used 1.7 vCPU-hours."]}}